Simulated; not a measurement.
{"formula": "MgZrRuRh", "space_group": "P4mm", "property": "Bader charges", "method": {"name": "r²SCAN, with Bader's analysis of the density", "program": "our DFT code", "known_error": "In our tests on over 100 crystals, our DFT code's and VASP's mean charges of an element differed by 0.01 e in the median, and by about 0.3 e at most, in perchlorates, where our DFT code's match a calculation with all the electrons."}, "notes": ["A Bader charge is not an oxidation state: in a salt it's usually smaller, and in an alloy it also counts how the atoms share the space.", "Our own script averages the atoms' charges, and gives any maximum of the density on a bond between two like atoms of a non-metal or metalloid to those atoms.", "Electrons between the atoms, as in an electride, count as an atom's unless the density has a maximum there."], "values": {"mean_charges_e": {"Mg": 1.57, "Zr": 1.57, "Ru": -1.59, "Rh": -1.55}, "mean_basin_volumes_Å3": {"Mg": 5.4, "Zr": 12.7, "Ru": 23.3, "Rh": 23.4}}, "structure": {"cell": {"a": 3.217, "c": 6.254}, "sites": [["Mg", "1a", 0, 0, 0], ["Zr", "1a", 0, 0, 0.4933], ["Ru", "1b", 0.5, 0.5, 0.2518], ["Rh", "1b", 0.5, 0.5, 0.7532]], "relaxed_in": "r²SCAN", "starting_structure": "a calculated one from the Alexandria database"}, "ground_state": {"method": "r²SCAN", "program": "our DFT code", "energy_above_hull_meV_per_atom": 51, "magnetic_order": "none"}, "run_times": {"this_property": ["Our DFT code, r²SCAN single point with Bader charges (4 atoms, 3,150 k-points): 22 s on 4 vCPUs (AMD EPYC)."]}}